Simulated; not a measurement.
{"formula": "PtAl3", "space_group": "P2_1/m", "property": "orbital make-up of the electronic states", "method": {"name": "r²SCAN, with Löwdin's projections of the states", "program": "our DFT code", "known_error": "In our tests on 61 crystals, our DFT code and VASP agreed within 0.05 eV on a centre and 1 point on a share nine times in ten, but another choice of orbitals often changes a share by 10 to 60% of itself, and typically moves a centre by 0.1 eV, or by 0.3 for an early metal's d and 0.7 for a metal's p."}, "notes": ["Our DFT code projects the states on free atoms' orbitals, made orthogonal by Löwdin's method, and our own script averages over energy, so counts and shares are approximate.", "A shell's centre is the mean energy of the middle 80% of its filled states, over all its element's atoms, and its marks are the means around their 10% and 90% points. Its count includes its share of the bonds, so a formally empty shell has one too.", "Energies are from the Fermi level, and states are counted down to −12 eV, or −17 for Al 3p. A shell may have gaps between its marks, so its centre is a mean and needn't be a level. Weight in a distant band can pull a mark far out, and the centre too.", "Densities of states are of both spins, and are converged to about 5%, except beside narrow peaks and in dips. Those at the Fermi level are averaged over about 0.1 eV, so beside a steep edge they take in its tail.", "The rest of the states lies in shells that aren't named, such as most elements' outer s, or in no orbital, as between the atoms. Most metals' empty p shells aren't projected on, so their neighbours' counts and shares take in part of that weight.", "These states are calculated without spin–orbit coupling, which would split Pt 5d."], "caution": "The crystal's structure or ground state is in some doubt; see the notes after the results.", "values": {"filled_shells": {"Pt 5d": {"electrons_per_atom": 9.0, "centre_eV": -4.9, "lower_mark_eV": -6.5, "upper_mark_eV": -2.9}, "Al 3p": {"electrons_per_atom": 2.1, "centre_eV": -4.24, "lower_mark_eV": -8.6, "upper_mark_eV": -0.8}}, "states_at_the_fermi_level_per_eV_per_atom": 0.24, "mean_states_per_eV_per_atom_in_ranges_from_the_fermi_level": {"−1.5 to 0 eV": 0.32, "−0.3 to 0 eV": 0.29, "0 to 0.3 eV": 0.22, "0 to 1.5 eV": 0.28}, "shares_at_the_fermi_level_percent": {"Al 3p": 61, "Pt 5d": 12, "the rest": 27}, "states_at_the_fermi_level_per_eV_per_atom_of_its_element": {"Pt 5d": 0.12, "Al 3p": 0.19}}, "structure": {"cell": {"a": 3.795, "b": 7.82, "c": 4.755, "beta": 112.45}, "sites": [["Pt", "2e", 0.2152, 0.25, 0.444], ["Al", "2e", 0.9169, 0.25, 0.8675], ["Al", "4f", 0.3569, 0.5462, 0.7156]], "relaxed_in": "r²SCAN", "starting_structure": "a calculated one from the Alexandria database"}, "ground_state": {"method": "r²SCAN", "program": "our DFT code", "energy_above_hull_meV_per_atom": 57, "magnetic_order": "none"}, "notes_on_the_results": {"notes": ["Within 1.5 eV of the Fermi level the density of states, per eV and atom and averaged over about 0.1 eV, is highest (0.40) at +1.10 eV. Within 1.5 eV of the Fermi level it is lowest (0.17) at +0.55 eV.", "The remaining notes are on the crystal's structure and ground state.", "Another structure of this formula, one built by analogy with a form of NiAl₃, in space group Pnma, lies 22 meV per atom below the crystal."]}, "run_times": {"this_property": ["Our DFT code, r²SCAN single point with density of states (8 atoms, 400 k-points, 2,565-point k-mesh for the density of states): 24 s on 16 vCPUs (AMD EPYC)."]}}